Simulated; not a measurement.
{"formula": "AgGa6Al", "space_group": "P-1", "property": "optical response and colour of a metal", "method": {"name": "r²SCAN", "program": "dft", "known_error": "In our tests on 21 metals, its reflectance near 633 nm missed the measured one by 4 percentage points in the median, but by 19 to 28 in copper, TiN and AuAl₂, and in an earlier test by 38 in VN."}, "notes": ["The spectrum is that of independent particles, without local fields or spin–orbit coupling. The free electrons' damping isn't calculated, but taken as 0.1 eV. The transitions between bands are smeared by 0.1 eV, and their lifetimes, which would smooth peaks and dips, are left out.", "A reflectance is a flat surface's at normal incidence, and the colour is that of its mirror reflection in daylight. They and ε are means over polarisations. The film is free-standing and has that mean ε, and the sunlight is AM1.5G. The sphere is far smaller than the wavelength, and a value for a range is a mean over photon energy.", "The lowest plasmon is taken as the first energy at which ε₁ rises through zero with an ε₂ under 2, or under 5 if that zero is sharp. The strongest peak of energy loss can lie far higher. Over 8 eV ε₁ often grazes zero, so the plasmon can be many eV wide, and another zero could have counted. Its energy hasn't been tested against measurement."], "structure": {"cell": {"a": 4.478, "b": 5.963, "c": 6.728, "alpha": 99.8, "beta": 109.4, "gamma": 111.12}, "sites": [["Ag", "1a", 0, 0, 0], ["Ga", "2i", 0.1643, 0.4395, 0.8873], ["Ga", "2i", 0.3539, 0.2301, 0.4687], ["Ga", "2i", 0.3955, 0.0215, 0.7752], ["Al", "1g", 0, 0.5, 0.5]], "relaxed_in": "r²SCAN", "starting_structure": "a calculated one from the Alexandria database"}, "values": {"unscreened_plasma_energy_of_free_electrons_eV": 6.76, "least_unscreened_plasma_energy_over_polarisations_eV": 5.73, "polarisation_of_plasmon_and_onset": "in the direction in which the crystal conducts best", "lowest_plasmon_eV": 13.31, "interband_onset_eV": null, "reflectance_percent": {"450 nm": 81, "550 nm": 81, "633 nm": 80, "650 nm": 80}, "permittivity_at_633_nm": {"ε1": -32, "ε2": 33}, "interband_ε2": {"0.5 eV": 141, "0.75 eV": 105, "1 eV": 81, "1.25 eV": 60, "1.5 eV": 50, "2 eV": 31, "3 eV": 11, "5 eV": 2.9}, "plasmonic_quality_−ε1/ε2_at_633_nm": 0.97, "colour_CIELAB": {"L*": 92, "a*": 0, "b*": 0, "C*": 0}, "sunlight_absorbed_by_an_opaque_piece_percent": 19, "daylight_through_a_10_nm_film_percent": 11, "width_of_hyperbolic_range_eV": 0.0, "absorption_of_a_small_sphere_in_water_um2_per_um3": {"400 to 700 nm": 6.1, "700 to 1350 nm": 1.8}, "mean_interband_ε2_from_800_to_2500_nm": 83}, "ground_state": {"method": "r²SCAN", "program": "dft", "energy_above_hull_meV_per_atom": 110, "magnetic_order": "none"}, "notes_on_the_results": {"notes": ["The free electrons' plasma energy is 6.76 eV (7.2 at 42° from b, 7.2 at 12° from a and 5.7 at 21° from c). The plasmon is given for light polarised in the direction in which the crystal conducts best. With the transitions between bands, the lowest plasmon lies at 13.31 eV, where that polarisation's ε₁ rises through zero and ε₂, with the free electrons' part, is 0.32.", "For light polarised in the direction in which the crystal conducts best, the ε₂ of the transitions between bands is already over 1 at 0.3 eV, the lowest energy that is looked at, so no onset is given. A clear window, in which it stays under 1 just above the plasmon, is looked for only where the plasmon lies under 5 eV.", "At 633 nm, depending on the polarisation, the reflectance runs from 75 to 84%, a contrast of 9 points.", "The absorption of a small sphere of it in water has no strong, clear peak between 0.5 and 5 eV, but rises to 76 μm² per μm³ by 5 eV. The sphere's plasmon needs ε₁ near −3.5 and a small ε₂."]}, "run_times": {"this_property": ["r²SCAN single point with independent-particle optics (8 atoms, 480 k-points, 96 bands, k·p interpolation between the k-points): 59 s on 16 vCPUs (AMD EPYC)."]}}